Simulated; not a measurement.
{"formula": "C10H12N2O2", "space_group": "P2_1", "property": "electric field gradients and quadrupole couplings", "method": {"name": "r²SCAN+rVV10", "program": "dft", "known_error": "In our tests on 74 crystals, 83 quadrupole couplings of various elements lay typically 10% from the measured ones, and within 25% four times in five, though small ones can be far off."}, "notes": ["The gradients are for atoms at rest. Vzz is the tensor's principal value of largest size. A coupling is the size of eQVzz/h, for the isotope's tabulated quadrupole moment Q (Stone, IAEA, INDC(NDS)-0833, 2021). A site's number counts its element's sites in the structure's order.", "Our tests had no ²H, and no ¹⁴N in a molecule. Where water or a CH₃, NH₃ or NH₄ group turns, a measured coupling is an average, and can be far smaller.", "The remaining notes are on the crystal's structure and ground state.", "In a crystal of molecules, the gap in r²SCAN+rVV10 was typically 35 to 45% narrower than by G₀W₀ in our tests."], "caution": "Some of these results are doubtful; see the notes after them.", "structure": {"cell": {"a": 8.095, "b": 5.853, "c": 9.375, "beta": 101.93}, "sites": [["C", "2a", 0.0259, 0, 0.2333], ["C", "2a", 0.0456, 0.815, 0.1407], ["C", "2a", 0.1441, 0.7319, 0.6359], ["C", "2a", 0.1797, 0.8169, 0.0706], ["C", "2a", 0.2496, 0.699, 0.5216], ["C", "2a", 0.2573, 0.3734, 0.7446], ["C", "2a", 0.2677, 0.1668, 0.1881], ["C", "2a", 0.2935, -0.0018, 0.0912], ["C", "2a", 0.3578, 0.355, 0.6254], ["C", "2a", 0.3865, 0.3603, 0.2236], ["H", "2a", 0.0413, 0.1726, 0.8758], ["H", "2a", 0.0268, 0.8174, 0.5871], ["H", "2a", 0.1747, 0.6099, 0.4265], ["H", "2a", 0.1959, 0.6759, -0.0003], ["H", "2a", 0.2136, 0.8385, 0.725], ["H", "2a", 0.224, 0.2009, 0.7714], ["H", "2a", 0.2892, 0.8645, 0.4863], ["H", "2a", 0.2854, 0.2587, 0.5324], ["H", "2a", 0.3359, 0.4487, 0.8432], ["H", "2a", 0.3697, 0.4602, 0.3197], ["H", "2a", 0.3977, 0.0077, 0.0357], ["H", "2a", 0.4763, 0.2669, 0.6674], ["O", "2a", 0.3998, 0.573, 0.5759], ["O", "2a", 0.4925, 0.4109, 0.1543], ["N", "2a", 0.1059, 0.5109, 0.6946], ["N", "2a", 0.1389, 0.1701, 0.2577]], "relaxed_in": "r²SCAN+rVV10", "starting_structure": "a measured one from the Crystallography Open Database"}, "values": {"sites": {"C1": {"Vzz_1e21_V_per_m2": 2.22, "asymmetry": 0.78}, "C2": {"Vzz_1e21_V_per_m2": 2.32, "asymmetry": 0.38}, "C3": {"Vzz_1e21_V_per_m2": 2.9, "asymmetry": 0.34}, "C4": {"Vzz_1e21_V_per_m2": 3.69, "asymmetry": 0.11}, "C5": {"Vzz_1e21_V_per_m2": 3.64, "asymmetry": 0.23}, "C6": {"Vzz_1e21_V_per_m2": 2.76, "asymmetry": 0.17}, "C7": {"Vzz_1e21_V_per_m2": 2.6, "asymmetry": 0.65}, "C8": {"Vzz_1e21_V_per_m2": 2.85, "asymmetry": 0.15}, "C9": {"Vzz_1e21_V_per_m2": 3.71, "asymmetry": 0.31}, "C10": {"Vzz_1e21_V_per_m2": 5.45, "asymmetry": 0.15}, "H1": {"Vzz_1e21_V_per_m2": 2.91, "asymmetry": 0.09, "isotope": "2H", "quadrupole_coupling_size_MHz": 0.201, "highest_NQR_line_MHz": 0.155}, "H2": {"Vzz_1e21_V_per_m2": 2.75, "asymmetry": 0.05, "isotope": "2H", "quadrupole_coupling_size_MHz": 0.19, "highest_NQR_line_MHz": 0.145}, "H3": {"Vzz_1e21_V_per_m2": 2.55, "asymmetry": 0.07, "isotope": "2H", "quadrupole_coupling_size_MHz": 0.176, "highest_NQR_line_MHz": 0.135}, "H4": {"Vzz_1e21_V_per_m2": 2.88, "asymmetry": 0.04, "isotope": "2H", "quadrupole_coupling_size_MHz": 0.199, "highest_NQR_line_MHz": 0.151}, "H5": {"Vzz_1e21_V_per_m2": 2.6, "asymmetry": 0.07, "isotope": "2H", "quadrupole_coupling_size_MHz": 0.18, "highest_NQR_line_MHz": 0.138}, "H6": {"Vzz_1e21_V_per_m2": 2.79, "asymmetry": 0.05, "isotope": "2H", "quadrupole_coupling_size_MHz": 0.193, "highest_NQR_line_MHz": 0.147}, "H7": {"Vzz_1e21_V_per_m2": 2.69, "asymmetry": 0.06, "isotope": "2H", "quadrupole_coupling_size_MHz": 0.186, "highest_NQR_line_MHz": 0.142}, "H8": {"Vzz_1e21_V_per_m2": 2.55, "asymmetry": 0.08, "isotope": "2H", "quadrupole_coupling_size_MHz": 0.176, "highest_NQR_line_MHz": 0.135}, "H9": {"Vzz_1e21_V_per_m2": 2.6, "asymmetry": 0.07, "isotope": "2H", "quadrupole_coupling_size_MHz": 0.179, "highest_NQR_line_MHz": 0.138}, "H10": {"Vzz_1e21_V_per_m2": 2.44, "asymmetry": 0.04, "isotope": "2H", "quadrupole_coupling_size_MHz": 0.169, "highest_NQR_line_MHz": 0.128}, "H11": {"Vzz_1e21_V_per_m2": 2.84, "asymmetry": 0.04, "isotope": "2H", "quadrupole_coupling_size_MHz": 0.196, "highest_NQR_line_MHz": 0.149}, "H12": {"Vzz_1e21_V_per_m2": 2.78, "asymmetry": 0.07, "isotope": "2H", "quadrupole_coupling_size_MHz": 0.192, "highest_NQR_line_MHz": 0.147}, "O1": {"Vzz_1e21_V_per_m2": -18.6, "asymmetry": 0.86, "isotope": "17O", "quadrupole_coupling_size_MHz": 11.5, "highest_NQR_line_MHz": 3.12}, "O2": {"Vzz_1e21_V_per_m2": -17.8, "asymmetry": 0.35, "isotope": "17O", "quadrupole_coupling_size_MHz": 11.0, "highest_NQR_line_MHz": 3.24}, "N1": {"Vzz_1e21_V_per_m2": -10.0, "asymmetry": 0.07, "Vzz_axis": "at 78° to its shortest bond (to C)", "isotope": "14N", "quadrupole_coupling_size_MHz": 4.95, "highest_NQR_line_MHz": 3.8}, "N2": {"Vzz_1e21_V_per_m2": -8.85, "asymmetry": 0.05, "Vzz_axis": "at 59° to its shortest bond (to C)", "isotope": "14N", "quadrupole_coupling_size_MHz": 4.37, "highest_NQR_line_MHz": 3.33}}}, "ground_state": {"method": "r²SCAN+rVV10", "program": "dft", "energy_above_hull_meV_per_atom": 227, "magnetic_order": "none"}, "notes_on_the_results": {"notes": ["By Löwdin's projections, N1's p orbital along the axis of Vzz holds 1.63 electrons, and the two across it 1.16 each on average; N2's p orbital along the axis of Vzz holds 1.60 electrons, and the two across it 1.17 each on average. These counts move charge from anions to cations, so they compare only between sites with like neighbours, and to about 0.03 electron. In our tests such counts followed large changes of a gradient, but not always those of about 10%.", "Where the asymmetry is near 1, Vzz's sign and axis say little.", "The remaining notes are on the crystal's structure and ground state.", "Its volume ends 5% smaller than in the measured structure from which it began. The calculation leaves out thermal and zero-point expansion."]}, "run_times": {"this_property": ["r²SCAN+rVV10 single point with electric field gradients (52 atoms, 96 k-points): 30 s on 16 vCPUs (Intel Xeon).", "r²SCAN+rVV10 single point (52 atoms, 96 k-points): 36 s on 16 vCPUs (Intel Xeon).", "Together these used 18 vCPU-minutes."]}}